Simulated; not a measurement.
{"formula": "Gd2AsIBr", "space_group": "P3m1", "property": "band gap", "method": {"name": "HSE06, without phonons or spin–orbit coupling", "program": "dft", "known_error": "In our tests HSE06 left no gap in two magnets that are measured to have one of about 1 eV or more."}, "notes": ["The calculation keeps the crystal's symmetry, so it could miss a gap that needs orbitals or charges to order, or atoms to pair.", "The remaining notes are on the crystal's structure and ground state.", "Without a U, r²SCAN+rVV10 can turn an insulating oxide or halide with moments into a metal."], "caution": "The crystal's structure or ground state is in some doubt; see the notes after the results.", "structure": {"cell": {"a": 4.143, "c": 10.247}, "sites": [["Gd", "1a", 0, 0, 0], ["Gd", "1b", "1/3", "2/3", 0.3082], ["As", "1c", "2/3", "1/3", 0.1538], ["I", "1a", 0, 0, 0.5073], ["Br", "1b", "1/3", "2/3", 0.8275]], "relaxed_in": "r²SCAN+rVV10", "starting_structure": "a calculated one from the Open Quantum Materials Database"}, "values": {"band_gap_eV": 0.0}, "ground_state": {"method": "r²SCAN+rVV10", "program": "dft", "energy_above_hull_meV_per_atom": 2, "band_gap_eV": 0.0, "band_gap_with_spin_orbit_eV": 0.0, "magnetic_order": "antiferromagnetic", "kind_of_order_is_decided_in_this_method": false}, "notes_on_the_results": {"notes": ["The remaining notes are on the crystal's structure and ground state.", "The magnetic order is undecided, since the lowest states are too close to rank with confidence.", "r²SCAN+rVV10 can choose the wrong magnetic order in a metal."]}, "run_times": {"this_property": ["HSE06 single point with band energies (10 atoms, 64 k-points, bands at 8 k-points, spin-polarised): 7.4 min on 16 vCPUs (Intel Xeon).", "HSE06 single point with band energies (10 atoms, 64 k-points, bands at 8 k-points, spin-polarised): 93 s on 32 vCPUs (Intel Xeon).", "PBEsol+U single point, 2 runs (10 atoms, 10 k-points, spin-polarised): 10 s each on 4 vCPUs (Intel Xeon).", "PBEsol+U search for the lowest filling of the orbitals (10 atoms, 10 k-points, spin-polarised, light settings): 99 s on 4 vCPUs (Intel Xeon).", "Together these used 2.9 vCPU-hours."]}}